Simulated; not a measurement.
{"formula": "NaAg2RhCl8", "space_group": "P-1", "property": "magnetic ground state among collinear orders", "method": {"name": "r²SCAN+rVV10", "program": "dft", "known_error": "On insulators without a U in our tests, it told rightly whether a magnet has a net moment or is an antiferromagnet in 124 of 135, missed measured ordered moments by 0.4 μB on average, and gave an order to 9 of 22 that really have none. Its competing phases and elements may have used any of our builds. Put on one zero, their energies agreed within 0.13 meV per atom in nine of ten, but about one magnetic run in fifty ended in another state."}, "notes": ["The moments are spins alone, and a site's is that within a sphere whose radius is about 0.4 of its atom's shortest bond.", "A label such as Cl1 counts that element's sites, in the structure's order.", "Without a U, the gap in r²SCAN+rVV10 of a compound with moments on an open d shell can be several times too narrow."], "caution": "Some of these results are doubtful; see the notes after them.", "values": {"magnetic_order": "antiferromagnetic", "kind_of_order_is_decided_in_this_method": true, "net_moment_μB_per_formula_unit": 0.0, "site_moments_μB": {"Ag": [0.33, -0.33], "Cl1": [0.09, -0.09], "Cl2": [0.08, -0.08], "Cl3": [0.08, -0.08], "Cl4": [0.13, -0.13]}, "list_of_orders": [{"order": "the ground state's order (spins opposed in all of the Ag–Ag pairs at 3.84 Å, none at 5.95 Å and none at 6.37 Å)", "energy_meV_per_magnetic_atom": -24}, {"order": "spins opposed in none of the Ag–Ag pairs at 3.84 Å, none at 5.95 Å and all at 6.37 Å", "energy_meV_per_magnetic_atom": -16.9}, {"order": "spins opposed in none of the Ag–Ag pairs at 3.84 Å, all at 5.95 Å and none at 6.37 Å", "energy_meV_per_magnetic_atom": -15.0}, {"order": "spins opposed in all of the Ag–Ag pairs at 3.84 Å, none at 5.95 Å and all at 6.37 Å", "energy_meV_per_magnetic_atom": -9.8}, {"order": "parallel spins", "energy_meV_per_magnetic_atom": 0}]}, "structure": {"cell": {"a": 5.915, "b": 6.359, "c": 7.751, "alpha": 92.56, "beta": 93.21, "gamma": 108.54}, "sites": [["Na", "1a", 0, 0, 0], ["Ag", "2i", 0.0025, 0.4885, 0.7516], ["Rh", "1b", 0, 0, 0.5], ["Cl", "2i", 0.2255, 0.2388, 0.306], ["Cl", "2i", 0.2467, 0.224, 0.7318], ["Cl", "2i", 0.2467, 0.7776, 0.4799], ["Cl", "2i", 0.2714, 0.7251, 0.9786]], "relaxed_in": "r²SCAN+rVV10", "starting_structure": "a calculated one from the Alexandria database"}, "ground_state": {"method": "r²SCAN+rVV10", "program": "dft", "energy_above_hull_meV_per_atom": 18}, "notes_on_the_results": {"notes": ["By their coarse meshes of k-points, the list's energies can be several meV off.", "Spins are opposed in all of the Ag–Ag pairs at 3.85 Å and in all at 3.91 Å. The spins form alternating (001) layers, 3.9 Å apart.", "This is the lowest state found from 14 collinear starts. The list's distances and energies, per Ag, are from rougher runs with fewer k-points, on the structure relaxed from parallel spins. With the two compared states relaxed and with the full k-points, this state lies 26 meV per Ag below parallel spins. The list leaves out further states, from +0.6 up. In the list, the state at 0 is a metal."]}}